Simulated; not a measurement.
{"formula": "Y4IrInGe4", "space_group": "C2/m", "property": "electric field gradients and quadrupole couplings", "method": {"name": "r²SCAN", "program": "dft", "known_error": "These runs use's own PAW data, which differ from the ground state's."}, "notes": ["The gradients are for atoms at rest. Vzz is the tensor's principal value of largest size. A coupling is the size of eQVzz/h, for the isotope's tabulated quadrupole moment Q (Stone, IAEA, INDC(NDS)-0833, 2021). A site's number counts its element's sites in the structure's order.", "Spin–orbit coupling is left out, which can move the gradients at and beside Ir and In. In our tests it moved some heavy elements' by next to nothing, and Bi's in Bi₂Se₃ by over half."], "caution": "Some of these results are doubtful; see the notes after them.", "structure": {"cell": {"a": 20.257, "b": 4.258, "c": 10.3, "beta": 104.82}, "sites": [["Y", "4i", 0.2784, 0, 0.1569], ["Y", "4i", 0.3719, 0, 0.5064], ["Y", "4i", 0.3725, 0, 0.8592], ["Y", "4i", 0.4576, 0, 0.2254], ["Ir", "4i", 0.241, 0, 0.607], ["In", "2a", 0, 0, 0], ["In", "2c", 0, 0, 0.5], ["Ge", "4i", 0.0623, 0, 0.2818], ["Ge", "4i", 0.1333, 0, 0.6906], ["Ge", "4i", 0.1462, 0, 0.9539], ["Ge", "4i", 0.1954, 0, 0.3514]], "relaxed_in": "r²SCAN", "starting_structure": "a guess, made by putting other elements into another crystal's structure, and relaxing or resizing it with learned potentials"}, "values": {"sites": {"Y1": {"Vzz_1e21_V_per_m2": -1.44, "asymmetry": 0.21}, "Y2": {"Vzz_1e21_V_per_m2": 1.08, "asymmetry": 0.61}, "Y3": {"Vzz_1e21_V_per_m2": 3.08, "asymmetry": 0.58}, "Y4": {"Vzz_1e21_V_per_m2": 4.56, "asymmetry": 0.94}, "Ir": {"Vzz_1e21_V_per_m2": 13.9, "asymmetry": 0.83, "Vzz_axis": "along c", "isotope": "191Ir", "quadrupole_coupling_size_MHz": 274, "highest_NQR_line_MHz": 152}, "In1": {"Vzz_1e21_V_per_m2": -10.5, "asymmetry": 0.34, "isotope": "115In", "quadrupole_coupling_size_MHz": 196, "highest_NQR_line_MHz": 32.4}, "In2": {"Vzz_1e21_V_per_m2": -6.42, "asymmetry": 0.92, "isotope": "115In", "quadrupole_coupling_size_MHz": 120, "highest_NQR_line_MHz": 18.5}, "Ge1": {"Vzz_1e21_V_per_m2": -9.93, "asymmetry": 0.56, "isotope": "73Ge", "quadrupole_coupling_size_MHz": 47.1, "highest_NQR_line_MHz": 7.64}, "Ge2": {"Vzz_1e21_V_per_m2": -11.1, "asymmetry": 0.86, "isotope": "73Ge", "quadrupole_coupling_size_MHz": 52.7, "highest_NQR_line_MHz": 8.23}, "Ge3": {"Vzz_1e21_V_per_m2": -9.03, "asymmetry": 0.61, "isotope": "73Ge", "quadrupole_coupling_size_MHz": 42.8, "highest_NQR_line_MHz": 6.91}, "Ge4": {"Vzz_1e21_V_per_m2": 9.01, "asymmetry": 0.85, "isotope": "73Ge", "quadrupole_coupling_size_MHz": 42.7, "highest_NQR_line_MHz": 6.69}}}, "ground_state": {"method": "r²SCAN", "program": "dft", "energy_above_hull_meV_per_atom": 0, "magnetic_order": "none"}, "notes_on_the_results": {"notes": ["By Löwdin's projections in the DFT code, Ir's d orbitals hold 8.09 electrons, and dxy + dx²−y² − (dxz + dyz)/2 − dz² is +0.06, with z along the axis of Vzz. These counts move charge from anions to cations, so they compare only between sites with like neighbours, and to about 0.03 electron. A positive imbalance makes Vzz more positive, but uneven p orbitals, which aren't counted, often outweigh it.", "The gradient at Ir is less sure than the known error says.", "At Y1, Y2, Y3, Y4, In1, In2, Ge1, Ge2, Ge3 and Ge4, a coarser mesh of k-points may change the gradient by up to a quarter, or by 0.04 × 10²¹ V/m² where it is small.", "Where the asymmetry is near 1, Vzz's sign and axis say little."]}, "run_times": {"this_property": ["r²SCAN single point with electric field gradients (20 atoms, 525 k-points): 53 s on 16 vCPUs (Intel Xeon).", "r²SCAN single point with electric field gradients on a coarser k-mesh as a check (20 atoms, 225 k-points): 3.5 min on 4 vCPUs (Intel Xeon).", "r²SCAN single point (20 atoms, 225 k-points): 25 s on 16 vCPUs (AMD EPYC).", "Together these used 35 vCPU-minutes."]}}